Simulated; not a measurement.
{"title": "On bare CaO(100), one Ca atom takes 1 OCH₃", "sort": "removal by an acid", "process": "A model of a step in thermal atomic layer etching. Materials and reagents are varied systematically, so this pair needn't be a known or workable etch.", "surface": "bare CaO(100). The reacting atom is one of the top Ca atoms, chosen for its low coordination. It starts with 5 O as neighbours.", "notation": "Each energy is that of its equation's right side less the left, so it's negative where energy is released. What isn't in square brackets is a gas.", "series": [{"series": "On oxides, a metal atom takes 1 OCH₃", "what_changes": "the surface", "here": "bare CaO(100)"}, {"series": "On the (100) face of a rock-salt oxide, a metal atom takes 1 OCH₃", "what_changes": "the compound", "here": "CaO"}, {"series": "On bare CaO(100), one Ca atom takes 1 of an anionic ligand", "what_changes": "the ligand", "here": "OCH₃"}, {"series": "On bare CaO(100), one Ca atom takes one OCH₃ after another", "what_changes": "their number", "here": 1}], "method": {"slab": "The slab was cut from the crystal, at r²SCAN+rVV10's lattice, as a stoichiometric and nonpolar one whose ending the learned potential PET-MAD chose. Both its sides were relaxed in r²SCAN+rVV10 before its lowest atoms were held. For this record DFT relaxed all but the 24 held atoms of the slab's 96 (Ca₄₈O₄₈), in a periodic cell of 12.19 by 12.19 Å at 67° (1.37 nm²) that is 27.5 Å high.", "dft": "Plane-wave PAW DFT in our DFT code, with a cutoff of 570 eV (around which the plane waves fade out), the Γ point alone, Gaussian smearing of 0.02 eV and a dipole correction. Each gas is one molecule in a box, at the same cutoff. Structures were converged on r²SCAN+rVV10's own forces, to 0.03 eV/Å unless a doubt says otherwise, by our optimiser, in which a learned potential only chooses the next point. Each energy is then a single point with a search for lower electronic states, magnetic ones included. The values in HSE06-D3(BJ), rev-vdW-DF2, RPBE and ωB97M-V are such single points on r²SCAN+rVV10's structures, and not those methods' own minima or saddles. RPBE has no dispersion term, so can put a state that dispersion binds, as it does a large adsorbed molecule, far too high.", "search": "Each changed surface was searched with the potential PET-MAD-S 1.6, learned from r²SCAN without spin, with D3(BJ) added, in 432 relaxations from random starts, short hot dynamics, ligands placed anew, hops of anions and hops of protons. Only forms in which every ligand is whole and bonded to the reacting atom, and no other metal atom has moved by over 1.6 Å, were counted. Those counts include a deeper search, from new starts and with more moves of anions, for the surface with 1 OCH₃ on its Ca atom and 1 H on its O atoms. Molecules' shapes and spins were searched with the learned potential OrbMol-v2. DFT relaxed the lowest one or few of each, and its own lowest is given. A lower form may exist."}, "known_errors": ["This sort missed our check against whether acetylacetone etches oxide powders continuously, a little or not at all, which tests only an order. Over 9 cases, the energy of an atom's whole removal from one flat face in r²SCAN+rVV10 put 7 of 20 like pairs (35%) in the measured order, where the mark was 75% and chance gives 50%. So these energies alone don't tell which oxides an acid etches. No other acid was tested. Split afterwards, 4 of 6 pairs of one valence were right, but only 3 of the other 14. The likely reason is that these energies lack the entropy of the gas that is used up, and so favour a metal that takes more ligands.", "A search with twice the effort and another seed led DFT to a form of one of the changed surfaces over 0.1 eV lower in 11 of 46 repeated cases (by up to 1.33 eV). Those repeats were made without any deeper search. On halides, slabs with 1.5 to 2.1 times the atoms changed 12 cases' energies by 0.076 eV on average (2.1% of their mean size), and by at most 0.22. VASP, on the same structures and where it found the same total moments, changed 26 cases' energies by 0.035 eV on average (1.3% of their mean size), and by at most 0.18. A finer k-mesh changed 24 cases' energies by 0.007 eV on average (0.2% of their mean size), and by at most 0.08.", "With two or more ligands on the atom, one search alone can miss a far lower form. ", "Molecules and crystals passed our check of the changes between like cases, against measured or tabulated enthalpies, which include the vibrations that these energies lack. r²SCAN+rVV10's mean errors, with their shares of the enthalpies' mean size, were 0.17 eV (5%) for 19 sublimations of halides, 0.10 eV (9%) for 13 gaseous dimers and adducts, 0.31 eV (33%) for 9 gas reactions that each exchange two to four F for Cl (half of it from InF₃ alone) and 0.33 eV (35%) for 4 reactions that form gaseous acetylacetonates. In the first two groups its values mostly lie above the enthalpies. On r²SCAN+rVV10's structures the four shares were 4, 8, 50 and 52% in HSE06-D3(BJ); 11, 10, 39 and 46% in rev-vdW-DF2; 43, 42, 41 and 53% in RPBE; 4, 5, 35 and 24% in ωB97M-V.", "Energies are electronic ones, extrapolated to no smearing, with no zero-point, thermal or entropy terms and no spin–orbit coupling. They hold for this slab and coverage, and the slab's size wasn't varied for this case.", "These are differences between minima. No barrier was calculated, nor any decomposition of the ligands, and each gas is the one written molecule, though some would condense or form larger ones."], "values": [{"quantity": "energy to take up the last ligand from its acid", "definition": "[the starting surface] + CH₃OH → [the surface with 1 OCH₃ on its Ca atom and 1 H on its O atoms]", "eV": {"r²SCAN+rVV10": -1.12, "HSE06-D3(BJ)": -1.18, "rev-vdW-DF2": -0.98, "RPBE": -0.57, "ωB97M-V": -1.04}, "agreement": "The 4 methods with dispersion agree on the sign, and span 0.20 eV, or 18% of r²SCAN+rVV10's value. RPBE, without dispersion, has the same sign as r²SCAN+rVV10."}], "states": {"about": "All of these are r²SCAN+rVV10's, unless a key names another method. An atom's number is its place in the cell, and a bonded neighbour is any atom within about 1.3 times the sum of the covalent radii. A slab's gap and edges are those of the whole thin slab at its k-points, surface states and underside included, so they aren't the material's own. The dipole is the whole cell's, and is positive where its positive end is on top. Numbers differ from state to state. Positions are those of the reacting atom, its ligands and their bonded neighbours, or of the atoms around a vacancy, with the vacuum along +z.", "each": [{"state": "the starting surface", "formula": "Ca₄₈O₄₈", "bonded_neighbours_Å": {"Ca41": "O55 2.35, O77 2.39, O81 2.39, O76 2.39, O79 2.39"}, "bonds_that_tie_it_to_the_surface_Å": {"Ca41": [2.35, 2.39, 2.39, 2.39, 2.39]}, "bader_charges_e": {"Ca41": 1.54}, "gap_eV": {"r²SCAN+rVV10": 3.33, "HSE06-D3(BJ)": 4.01}, "band_edges_from_the_vacuum_eV": {"r²SCAN+rVV10": {"highest_filled": -4.25, "lowest_empty": -0.92}, "HSE06-D3(BJ)": {"highest_filled": -4.85, "lowest_empty": -0.83}}, "dipole_e_Å": 0.01, "positions_Å": "Ca41 8.44 5.63 13.12; O55 8.44 5.63 10.77; O76 10.78 5.16 13.09; O77 8.91 7.97 13.09; O79 7.97 3.28 13.09; O81 6.09 6.09 13.09"}, {"state": "the surface with 1 OCH₃ on its Ca atom and 1 H on its O atoms", "formula": "Ca₄₈CH₄O₄₉", "other_starts_relaxed_by_dft_lie_higher_by_eV": [0.04, 0.04], "bonded_neighbours_Å": {"Ca41": "O77 2.33, O76 2.40, O81 2.45, O55 2.48, O97 2.49, O79 2.59, H102 2.40", "H102": "O79 1.03, Ca42 2.40, Ca41 2.40"}, "bonds_that_tie_it_to_the_surface_Å": {"Ca41": [2.33, 2.4, 2.45, 2.48, 2.59]}, "ligands'_bonds_to_metal_atoms_Å": ["OCH₃: O97–Ca41 2.49, O97–Ca42 2.48"], "rise_from_its_starting_place_Å": 0.14, "bader_charges_e": {"Ca41": 1.56, "O97": -1.29, "sum over the ligands": -0.81}, "gap_eV": {"r²SCAN+rVV10": 3.38, "HSE06-D3(BJ)": 4.07}, "band_edges_from_the_vacuum_eV": {"r²SCAN+rVV10": {"highest_filled": -4.6, "lowest_empty": -1.22}, "HSE06-D3(BJ)": {"highest_filled": -5.22, "lowest_empty": -1.15}}, "dipole_e_Å": -0.25, "positions_Å": "Ca41 8.51 5.68 13.26; Ca42 10.39 2.86 13.26; O55 8.44 5.61 10.79; O76 10.85 5.20 13.00; O77 8.91 7.97 13.11; O79 7.83 3.19 13.05; O81 6.10 6.08 13.11; O97 9.06 4.00 15.01; C98 8.74 3.78 16.35; H99 8.82 2.72 16.65; H100 7.72 4.10 16.61; H101 9.42 4.34 17.03; H102 8.17 3.41 13.99"}, {"state": "CH₃OH", "formula": "CH₄O", "bonded_neighbours_Å": {"H1": "O2 0.96"}, "bader_charges_e": {"H1": 0.56, "O2": -1.11}}]}, "run_times": ["r²SCAN+rVV10 relaxation in our DFT code, with the learned potential PET-MAD choosing the steps, 4 runs (96 to 102 atoms): 33 to 103 s each on 16 vCPUs (AMD EPYC, Intel Xeon).", "r²SCAN+rVV10 single point in our DFT code, with a search for lower electronic states, 4 runs (96 to 102 atoms): 51 to 155 s each on 16 vCPUs (AMD EPYC, Intel Xeon, Intel Xeon 6975P-C).", "search for low forms with the learned potential PET-MAD and D3(BJ), 4 runs (97 to 102 atoms): 952 to 1,193 s each on 16 vCPUs (AMD EPYC, Intel Xeon).", "search for low forms with the learned potential PET-MAD and D3(BJ) (96 atoms): 1,881 s on 32 vCPUs (AMD EPYC).", "rev-vdW-DF2 single point in our DFT code, with a search for lower electronic states, 2 runs (96 to 102 atoms): 46 to 70 s each on 16 vCPUs (AMD EPYC).", "RPBE single point in our DFT code, with a search for lower electronic states, 2 runs (96 to 102 atoms): 28 to 50 s each on 16 vCPUs (AMD EPYC, Intel Xeon).", "HSE06-D3(BJ) single point in our DFT code, with a search for lower electronic states (96 atoms): 23 s on one H200.", "ωB97M-V single point in our DFT code, with a search for lower electronic states (96 atoms): 26 s on one H200.", "HSE06-D3(BJ) single point in our DFT code, with a search for lower electronic states (102 atoms): 17 s on one H100.", "ωB97M-V single point in our DFT code, with a search for lower electronic states (102 atoms): 29 s on one H100.", "search for a molecule's low forms with the learned potential OrbMol-v2 (6 atoms): 9 s on 8 vCPUs (Intel Xeon).", "r²SCAN+rVV10 relaxation of a molecule in our DFT code, with the learned potential OrbMol-v2 choosing the steps (6 atoms): 14 s on 16 vCPUs (AMD EPYC).", "r²SCAN+rVV10 single point of a molecule in our DFT code, with a search for lower electronic states (6 atoms): 38 s on 8 vCPUs (AMD EPYC).", "rev-vdW-DF2 single point of a molecule in our DFT code, with a search for lower electronic states (6 atoms): 20 s on 8 vCPUs (AMD EPYC).", "RPBE single point of a molecule in our DFT code, with a search for lower electronic states (6 atoms): 15 s on 8 vCPUs (AMD EPYC).", "HSE06-D3(BJ) single point of a molecule in our DFT code, with a search for lower electronic states (6 atoms): 24 s on 8 vCPUs (AMD EPYC).", "ωB97M-V single point of a molecule in our DFT code, with a search for lower electronic states (6 atoms): 80 s on 8 vCPUs (AMD EPYC)."]}